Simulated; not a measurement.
{"material": "amorphous SiO₂/largely crystalline HfO₂ with an oxide layer of 75% C and 25% Ag", "family": "dipole layers between amorphous silica and largely crystalline hafnia", "design": {"dopant": "C", "codopant": "Ag", "share": 25}, "added_cations_1e14_per_cm2": {"Ag": 1.81, "C": 5.44}, "method": "Learned potentials made this structure. NEP89 quenched the two films, and PET-MAD relaxed them, and then, with every mass set to 25 u, melted the middle of the stack at 5000 K, held it at 3200 K for 4.5 ps, cooled it to 1400 K in 9 ps and then to 100 K, and relaxed it. r²SCAN at 500 eV (PAW, Γ point, dipole correction) then relaxed it for up to 12 steps, towards 0.12 eV/Å. Atoms tagged 0 stayed where the potentials put them, and those tagged 2 moved as one body. The undoped stacks' and crystalline oxides' values were calculated beforehand in the DFT code, with the same PAW files. A threshold shift is the vacuum step of a blank, which is the same stack with a layer of HfO₂, less this stack's. In trials with C alone, no chain of bonds joined the silica to the hafnia in 12 of 16 cells. The shift of such a cell is that of two separate faces with the oxide between them, and not of a bonded gate stack. About half of the carbon was free CO₂.", "check_against_measurements": "This method missed its check: for six elements, differences between mean shifts were 0.32 V off, where 0.25 was allowed and predicting no change gives 0.44. That supports a large change's direction, and not its size. The other quantities are unchecked. No measured shift was compared for Ag. No measured shift was compared for C.", "limits": "There is no silicon channel, gate metal or fixed charge, and the layer was put at the interface by hand. The potentials have no explicit long-range electrostatics. PET-MAD's energies favour large dipoles more than r²SCAN's do, so it probably exaggerates differences between layers. The slab's free faces can set its gap. The melt's height is fixed by an assumed volume for each oxide, which the added thickness mostly repeats.", "note": "This is one small glass. Its step scatters from glass to glass by 0.6 to 1.2 V, depending on the layer, so only the mean of many is a prediction. A state's shares are as the DFT code divides it among the atoms, and another division would give other shares.", "zero_of_the_shifts": "The blank only adds HfO₂ to HfO₂, which should shift nothing, yet its vacuum step lies 0.26 ± 0.05 V from that of the stack with no layer, for an unknown cause. So the zero of these shifts is unsure by about that much, and those from the blank were mostly more negative than the measured ones.", "threshold_shift_of_all_cells_V": {"mean": -0.97, "standard_error": 0.121, "cells": 117, "mean_from_the_stack_with_no_layer": -0.696}, "left_out_of_the_mean_because": "the gap was under 0.2 eV", "r2SCAN": {"vacuum_step_hafnia_less_silica_eV": -4.347, "slab_gap_eV": 0.021, "highest_filled_state_shares": {"O": 0.55, "Si": 0.04, "Hf": 0.01, "C": 0.0, "Ag": 0.39}, "lowest_empty_state_shares": {"O": 0.38, "Si": 0.0, "Hf": 0.6, "C": 0.01, "Ag": 0.01}, "threshold_shift_V": 3.051, "largest_force_left_eV_per_angstrom": 0.329, "dopants": {"Ag": {"effective_coordination_number": 2.43, "oxygen_bond_angstrom": 2.147, "share_of_its_oxygens_on_Si": 1.0, "share_of_its_oxygens_on_Hf": 0.25}, "C": {"effective_coordination_number": 2.61, "oxygen_bond_angstrom": 1.239, "share_of_its_oxygens_on_Si": 0.0, "share_of_its_oxygens_on_Hf": 0.75}}, "Si_O_Si_bridges": 44, "oxygens_on_one_Si": 8, "O_O_bonds": 0}, "structure_from_the_learned_potentials": {"cell_angstrom": [10.5, 10.5, 30.0], "elements": "O O Si O O O O Si O O O Si O O O Si O Si Si O O O O O O O Si O Si Si O O O Si O O Si O Si O Si O O O O Si O O Si O Si O O O O Si O O Si O O Si Si O O Si Si O Si Si O O O O Hf O O O O O O O O O Hf Hf O Hf Hf O O Hf O Hf O O O Hf O Hf Hf O O O O O O Hf Hf O O O Hf Hf O O Hf O Hf O O Hf O O O Hf O O O O Hf Hf O Hf O O O Hf O O O O Hf Hf O O O O C O O O C O Ag C O Ag O C C C O O O", "tags": "100010011000011001001011001001101010111110011001111100111000010011110011221211122212221211122112112121212221221112121211222212211112221121112121111111111111111111111", "positions_angstrom": [[6.42, 9.007, 10.005], [10.329, 9.98, 5.563], [3.38, 1.358, 6.266], [6.757, 5.049, 8.46], [0.612, 9.23, 10.127], [6.169, 8.656, 5.763], [4.841, 9.188, 7.945], [3.645, 8.995, 12.074], [5.682, 5.523, 13.273], [3.032, 5.545, 5.338], [8.821, 7.913, 5.639], [7.364, 7.682, 6.306], [7.902, 3.769, 6.491], [8.495, 7.298, 10.163], [3.449, 2.104, 10.723], [0.332, 0.782, 6.381], [10.494, 8.426, 7.671], [4.199, 2.049, 9.302], [10.331, 9.633, 8.76], [9.469, 2.91, 8.487], [9.624, 3.402, 11.072], [4.723, 3.605, 9.087], [5.496, 5.845, 10.67], [5.384, 0.893, 9.428], [10.488, 4.592, 6.783], [1.016, 7.548, 5.372], [10.493, 3.195, 9.717], [3.54, 8.05, 6.0], [9.413, 3.357, 6.926], [5.705, 6.643, 12.084], [5.729, 1.718, 13.575], [0.295, 0.471, 7.985], [0.882, 1.889, 9.907], [10.304, 8.426, 6.041], [4.471, 7.637, 12.356], [1.853, 0.997, 5.946], [0.532, 9.074, 11.754], [7.103, 7.471, 12.309], [4.57, 0.766, 14.263], [3.924, 4.637, 14.981], [7.001, 2.46, 14.251], [9.912, 2.078, 6.059], [6.963, 6.157, 6.003], [6.987, 3.779, 10.774], [0.83, 4.554, 9.263], [3.625, 4.202, 6.104], [1.872, 6.428, 7.503], [3.94, 9.492, 10.551], [7.78, 8.479, 9.316], [4.11, 10.091, 13.221], [5.936, 4.534, 9.759], [8.002, 3.028, 13.099], [3.558, 1.579, 7.873], [3.666, 2.724, 5.414], [3.235, 1.697, 14.502], [5.117, 9.793, 9.442], [0.279, 0.021, 12.442], [4.324, 0.111, 5.799], [2.386, 6.914, 6.02], [5.187, 4.408, 6.471], [7.48, 7.823, 7.906], [8.593, 7.063, 11.757], [4.714, 9.126, 6.344], [2.556, 3.998, 7.327], [2.059, 8.645, 12.21], [8.28, 3.947, 11.745], [5.461, 5.08, 14.784], [5.2, 0.358, 15.72], [6.7, 4.818, 6.848], [1.29, 4.928, 7.739], [8.664, 5.483, 12.144], [8.762, 9.756, 9.164], [6.354, 5.719, 24.598], [1.104, 8.473, 22.837], [2.474, 3.079, 19.159], [1.095, 5.746, 22.646], [8.247, 4.347, 18.807], [0.878, 4.326, 19.018], [2.873, 4.779, 20.672], [4.607, 8.475, 22.826], [4.606, 0.5, 22.641], [6.354, 0.469, 24.593], [9.799, 9.903, 20.987], [2.851, 5.721, 24.592], [9.856, 9.593, 23.135], [8.102, 1.756, 24.23], [4.473, 7.498, 19.728], [8.102, 7.005, 24.228], [0.952, 0.58, 20.533], [3.01, 7.346, 16.056], [6.175, 3.044, 17.664], [4.604, 1.758, 24.224], [4.602, 3.224, 22.835], [4.938, 1.116, 20.574], [8.278, 1.378, 18.587], [9.853, 8.158, 24.662], [10.117, 2.888, 16.849], [8.152, 0.68, 20.569], [6.351, 8.16, 24.649], [4.706, 5.769, 20.491], [4.603, 7.01, 24.219], [2.993, 3.079, 17.278], [6.351, 2.91, 24.659], [4.716, 8.376, 17.228], [1.099, 3.221, 22.834], [9.85, 5.716, 24.598], [8.109, 8.47, 22.837], [7.476, 4.965, 16.931], [9.849, 4.34, 23.128], [9.85, 2.908, 24.655], [6.346, 4.731, 21.026], [9.095, 4.512, 15.744], [8.065, 5.628, 20.464], [2.85, 4.341, 23.128], [9.752, 6.622, 19.4], [2.857, 8.16, 24.649], [5.994, 8.728, 19.187], [9.857, 0.468, 24.607], [9.678, 2.855, 18.902], [9.779, 1.939, 20.71], [2.851, 2.909, 24.655], [2.856, 9.592, 23.124], [8.109, 0.494, 22.65], [4.604, 5.745, 22.642], [0.98, 1.745, 18.872], [1.102, 1.756, 24.227], [2.858, 0.468, 24.591], [5.252, 0.31, 18.764], [7.178, 9.445, 17.731], [6.626, 1.956, 20.877], [2.618, 3.28, 15.426], [6.353, 4.341, 23.129], [8.1, 3.217, 22.835], [1.1, 7.007, 24.226], [1.328, 9.384, 19.256], [9.826, 4.692, 21.066], [8.101, 5.744, 22.646], [0.923, 5.728, 20.442], [2.877, 1.685, 20.593], [2.658, 9.522, 20.962], [1.099, 0.498, 22.646], [7.047, 7.206, 19.96], [6.36, 9.593, 23.124], [6.619, 0.695, 17.133], [8.525, 6.587, 17.502], [6.066, 6.016, 15.97], [6.372, 9.839, 20.884], [4.678, 3.013, 19.354], [9.722, 6.77, 18.04], [0.645, 3.87, 15.154], [9.881, 7.97, 12.234], [9.654, 9.294, 15.707], [3.857, 7.852, 16.643], [1.922, 7.501, 20.305], [1.849, 1.228, 11.546], [5.441, 3.63, 18.512], [0.23, 7.01, 17.429], [9.227, 0.642, 13.785], [1.034, 10.332, 16.586], [1.974, 8.753, 20.136], [10.119, 3.758, 15.925], [0.104, 9.792, 16.157], [5.42, 4.919, 18.536], [6.484, 3.794, 15.102], [7.696, 1.516, 15.39]]}, "structure_after_r2SCAN": {"cell_angstrom": [10.5, 10.5, 30.0], "elements": "O O Si O O O O Si O O O Si O O O Si O Si Si O O O O O O O Si O Si Si O O O Si O O Si O Si O Si O O O O Si O O Si O Si O O O O Si O O Si O O Si Si O O Si Si O Si Si O O O O Hf O O O O O O O O O Hf Hf O Hf Hf O O Hf O Hf O O O Hf O Hf Hf O O O O O O Hf Hf O O O Hf Hf O O Hf O Hf O O Hf O O O Hf O O O O Hf Hf O Hf O O O Hf O O O O Hf Hf O O O O C O O O C O Ag C O Ag O C C C O O O", "tags": "100010011000011001001011001001101010111110011001111100111000010011110011221211122212221211122112112121212221221112121211222212211112221121112121111111111111111111111", "positions_angstrom": [[6.411, 8.997, 10.017], [10.329, 9.98, 5.563], [3.38, 1.358, 6.266], [6.757, 5.049, 8.46], [0.559, 9.236, 10.153], [6.169, 8.656, 5.763], [4.841, 9.188, 7.945], [3.538, 8.859, 11.889], [5.662, 5.396, 12.963], [3.032, 5.545, 5.338], [8.821, 7.913, 5.639], [7.364, 7.682, 6.306], [7.902, 3.769, 6.491], [8.469, 7.284, 10.147], [3.55, 2.022, 10.768], [0.332, 0.782, 6.381], [10.494, 8.426, 7.671], [4.198, 2.034, 9.32], [10.331, 9.633, 8.76], [9.469, 2.91, 8.487], [9.626, 3.429, 11.023], [4.723, 3.605, 9.087], [5.463, 5.923, 10.485], [5.403, 0.873, 9.412], [10.488, 4.592, 6.783], [1.016, 7.548, 5.372], [10.535, 3.193, 9.679], [3.54, 8.05, 6.0], [9.413, 3.357, 6.926], [5.674, 6.646, 11.907], [5.614, 1.637, 13.201], [0.295, 0.471, 7.985], [0.964, 1.965, 9.904], [10.304, 8.426, 6.041], [4.41, 7.553, 12.277], [1.853, 0.997, 5.946], [0.484, 9.006, 11.76], [7.052, 7.453, 12.27], [4.427, 0.724, 13.868], [3.703, 4.629, 14.542], [6.85, 2.361, 13.926], [9.912, 2.078, 6.059], [6.963, 6.157, 6.003], [6.936, 3.813, 10.751], [0.819, 4.597, 9.259], [3.625, 4.202, 6.104], [1.872, 6.428, 7.503], [3.878, 9.378, 10.409], [7.77, 8.486, 9.306], [3.996, 9.963, 13.008], [5.903, 4.539, 9.704], [7.964, 2.981, 12.965], [3.558, 1.579, 7.873], [3.666, 2.724, 5.414], [3.118, 1.68, 14.089], [5.12, 9.788, 9.414], [0.275, -0.128, 12.59], [4.324, 0.111, 5.799], [2.386, 6.914, 6.02], [5.187, 4.408, 6.471], [7.48, 7.823, 7.906], [8.551, 7.035, 11.728], [4.714, 9.126, 6.344], [2.556, 3.998, 7.327], [1.991, 8.46, 12.125], [8.271, 3.951, 11.643], [5.258, 4.988, 14.419], [5.008, 0.293, 15.332], [6.7, 4.818, 6.848], [1.29, 4.928, 7.739], [8.616, 5.466, 12.141], [8.756, 9.755, 9.172], [6.116, 5.369, 23.965], [0.866, 8.123, 22.205], [2.236, 2.815, 18.559], [0.858, 5.395, 22.013], [8.035, 4.051, 18.247], [0.603, 4.006, 18.451], [2.647, 4.5, 20.009], [4.37, 8.125, 22.193], [4.369, 0.15, 22.008], [6.117, 0.119, 23.961], [9.582, 9.54, 20.363], [2.614, 5.37, 23.959], [9.619, 9.243, 22.502], [7.865, 1.406, 23.598], [4.071, 7.148, 18.884], [7.865, 6.655, 23.595], [0.728, 0.276, 19.893], [2.718, 7.271, 15.267], [5.994, 2.575, 17.208], [4.366, 1.408, 23.592], [4.365, 2.873, 22.202], [4.671, 0.806, 19.989], [8.098, 1.054, 18.005], [9.616, 7.808, 24.03], [9.918, 2.649, 16.261], [7.92, 0.27, 19.913], [6.114, 7.81, 24.017], [4.558, 5.541, 19.826], [4.366, 6.66, 23.586], [2.731, 3.01, 16.698], [6.114, 2.56, 24.026], [4.398, 8.292, 16.493], [0.862, 2.87, 22.202], [9.613, 5.366, 23.965], [7.872, 8.12, 22.204], [7.218, 4.789, 16.469], [9.611, 3.99, 22.495], [9.613, 2.558, 24.022], [6.108, 4.301, 20.423], [8.856, 4.364, 15.347], [7.784, 5.281, 19.9], [2.613, 3.991, 22.495], [9.423, 6.439, 19.018], [2.62, 7.809, 24.016], [5.616, 8.42, 18.563], [9.62, 0.117, 23.974], [9.466, 2.554, 18.313], [9.547, 1.569, 20.099], [2.614, 2.559, 24.022], [2.619, 9.242, 22.491], [7.872, 0.144, 22.017], [4.367, 5.395, 22.009], [0.758, 1.441, 18.241], [0.864, 1.406, 23.594], [2.621, 0.118, 23.959], [4.921, -0.072, 18.239], [6.945, 9.13, 17.292], [6.41, 1.561, 20.233], [2.381, 3.263, 14.837], [6.116, 3.991, 22.496], [7.863, 2.866, 22.202], [0.863, 6.657, 23.594], [1.106, 9.082, 18.6], [9.578, 4.336, 20.451], [7.864, 5.394, 22.013], [0.686, 5.422, 19.842], [2.601, 1.386, 20.017], [2.431, 9.202, 20.318], [0.862, 0.148, 22.013], [6.459, 6.717, 19.483], [6.123, 9.242, 22.491], [6.455, 0.438, 16.642], [8.26, 6.424, 17.104], [5.826, 5.924, 15.624], [6.131, 9.445, 20.288], [4.414, 2.669, 18.796], [9.454, 6.476, 17.646], [0.389, 3.816, 14.65], [9.826, 7.911, 12.245], [10.147, 9.146, 15.583], [3.552, 7.774, 15.878], [1.637, 7.206, 19.698], [1.839, 1.209, 11.639], [5.239, 3.224, 17.969], [0.026, 6.472, 17.081], [9.145, 0.525, 13.704], [1.762, 10.077, 15.872], [1.728, 8.443, 19.494], [9.89, 3.613, 15.42], [0.708, 9.604, 15.718], [5.276, 4.515, 17.932], [6.229, 3.658, 14.815], [7.509, 1.366, 15.056]]}, "run_times": ["melt and quench of 2 cells with the learned potential PET-MAD, 64 runs (165 atoms): 2,186 to 5,695 s each on 4 vCPUs (AMD EPYC, Intel Xeon).", "r²SCAN relaxation, 126 runs (165 atoms): 220 to 1,682 s each on 16 vCPUs (AMD EPYC, Intel Xeon).", "HSE06 single point, 4 runs (165 atoms): 579 to 944 s each on 16 vCPUs (AMD EPYC, Intel Xeon)."]}